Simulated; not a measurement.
{"material": "amorphous Si₅₃Zn₃₁Zr₁₆ oxide", "family": "silicate glasses and oxynitrides", "design": {"base": "Si", "second": "Zr", "second_percent": 16, "third": "Zn", "third_percent": 31, "fourth": null, "fourth_percent": 0, "nitrogen": 0}, "nominal_atomic_percent": {"O": 62.83, "Si": 19.7, "Zn": 11.52, "Zr": 5.95}, "method": "One cell of this glass, which learned potentials quenched from the melt and DFT then relaxed. One cell's values scatter about the glass's. Springs kept the hot anions from pairing. So fast a quench leaves more disorder than a real glass has, and the composition may really crystallise or unmix. VASP then calculated the cells in r²SCAN+rVV10 at one k-point, without spin. A cell counts as relaxed if no force is over 0.15 eV/Å. A learned potential proposes how the ions follow a strain or a field, and directions in which it slides are pinned. That can leave one cell's modulus a fifth too high. The moduli are Voigt's averages, an upper bound. Neighbours are counted within 1.32 times the cation's usual distance to its three nearest anions, and their means are over the cations. The mean bond length averages each kind of bond's median. The formation energy is from the elements' crystals and molecules, whose runs had their own cutoff and k-meshes, with no correction. The electrons' responses are plain r²SCAN's. The spectrum is of independent electrons on a finer mesh, with the empty bands raised by HSE06's shift. Tauc's line is fitted where α is 30,000 to 200,000 per cm, and no gap is given where it ends well below the cells' lowest transitions. The index is at 633 nm, from ε∞ in a finite field, with that spectrum's dispersion.", "check_against_measurements": {"summary": "Against measurements on dense films and bulk glasses of oxides and oxynitrides, this method's mean error, and its root-mean-square error in a change, were: density 1% low and 5% (45 cases); Young's modulus 18% low and 21% (29 cases); index 1% high and 3% (34 cases); dielectric constant κ 3% low and 37% (76 cases); Tauc gap 13% low and 23% (31 cases, and 1 with no value). Over amorphous materials of all sorts, they were 1% high and 2% for 50 bond lengths, and 1% high and 13% for 53 coordination numbers. No formation energy or thermal conductivity was compared.", "properties": {"density": {"bar": "met", "least_change_taken_as_resolved": "12%"}, "Young's modulus": {"bar": "missed, with an error in a change of 21% (23% among films), against a bar of 11% and 64% for predicting no change", "least_change_taken_as_resolved": "26%"}, "refractive index": {"bar": "missed, with an error in a change of 4.1% among films, against a bar of 3.5% and 19% for predicting no change", "least_change_taken_as_resolved": "7%"}, "dielectric constant κ": {"bar": "missed, with an error in a change of 37% (45% among films), against a bar of 15% and 90% for predicting no change", "least_change_taken_as_resolved": "57%"}, "Tauc gap": {"bar": "missed, with an error in a change of 23%, against a bar of 9% and 39% for predicting no change", "least_change_taken_as_resolved": "26%"}, "mean bond length": {"bar": "missed, with an error in a change of 2.7% among films, against a bar of 2% and 22% for predicting no change", "least_change_taken_as_resolved": "4%"}, "mean coordination number": {"bar": "missed, with an error in a change of 13% (15% among films), against a bar of 10% and 69% for predicting no change", "least_change_taken_as_resolved": "17%"}}}, "atoms_in_the_cell": {"O": 63, "Si": 20, "Zn": 11, "Zr": 6}, "density_g_per_cm3": 3.277, "youngs_modulus_gpa": 71.404, "mean_coordination": 4.135, "mean_bond_length_angstrom": 1.799, "formation_energy_ev_per_atom": -2.753, "bulk_modulus_gpa": 57.755, "shear_modulus_gpa": 27.592, "failures": [], "structure_from_the_learned_potential": {"cubic_cell_side_angstrom": 11.295, "positions_angstrom": {"O": [[7.757, 1.155, 6.105], [0.168, 10.86, 10.114], [9.797, 2.163, 4.647], [2.635, 3.926, 10.733], [5.238, 10.759, 9.593], [8.662, 5.04, 4.238], [0.408, 10.566, 4.091], [6.28, 6.65, 7.835], [5.49, 9.733, 7.21], [4.18, 7.748, 9.891], [10.527, 8.04, 9.529], [4.616, 6.026, 5.731], [2.406, 2.433, 7.461], [10.408, 6.081, 2.64], [3.074, 9.413, 8.124], [1.36, 10.736, 1.171], [9.691, 0.941, 7.95], [11.283, 3.871, 6.492], [3.99, 6.361, 0.823], [4.688, 4.612, 7.923], [0.694, 4.338, 3.828], [10.996, 6.298, 7.57], [10.319, 3.612, 1.934], [7.569, 10.863, 8.209], [3.495, 4.906, 3.445], [0.162, 9.01, 7.361], [10.576, 5.855, 10.952], [9.215, 10.337, 6.031], [5.701, 8.482, 0.812], [0.905, 0.314, 6.706], [0.029, 2.471, 11.185], [3.662, 9.296, 5.47], [7.203, 2.929, 4.349], [6.829, 8.656, 9.328], [7.298, 10.83, 1.195], [8.445, 6.481, 9.422], [6.186, 6.358, 10.572], [4.465, 7.332, 3.429], [10.426, 4.001, 8.979], [4.499, 2.054, 9.388], [9.399, 9.687, 2.595], [8.112, 5.125, 1.566], [8.878, 7.893, 0.293], [6.828, 4.723, 6.228], [3.297, 2.513, 2.274], [2.205, 9.152, 10.648], [6.055, 5.196, 3.739], [1.441, 4.649, 8.681], [1.701, 7.362, 8.822], [7.999, 0.657, 3.482], [7.929, 3.106, 10.135], [5.18, 3.874, 0.651], [2.699, 0.343, 10.233], [6.677, 9.474, 3.633], [0.6, 1.593, 2.439], [3.993, 10.595, 2.599], [4.765, 0.759, 0.408], [1.237, 4.92, 1.315], [8.038, 7.286, 3.032], [7.079, 2.188, 1.547], [2.087, 1.73, 4.92], [3.589, 0.279, 6.697], [9.504, 1.137, 1.332]], "Si": [[0.037, 4.709, 7.802], [4.289, 0.684, 10.164], [8.795, 5.92, 2.781], [6.946, 7.038, 9.251], [2.246, 1.19, 6.46], [7.982, 0.855, 1.823], [4.964, 7.28, 11.25], [3.914, 10.0, 6.882], [8.583, 0.127, 7.079], [1.546, 10.628, 10.851], [2.801, 8.408, 9.36], [8.244, 1.747, 4.686], [9.63, 7.049, 10.429], [7.156, 4.495, 4.671], [0.066, 4.785, 2.422], [6.278, 9.999, 8.599], [4.606, 5.894, 4.095], [5.575, 5.503, 6.947], [0.189, 7.694, 8.267], [10.804, 2.139, 1.389]], "Zn": [[0.208, 1.16, 4.373], [2.386, 3.328, 3.938], [0.084, 9.88, 5.744], [8.433, 10.019, 4.308], [10.385, 4.019, 4.919], [5.279, 10.366, 1.076], [2.501, 0.671, 2.231], [0.048, 11.1, 8.318], [5.096, 2.141, 1.682], [9.289, 2.448, 9.051], [11.169, 10.282, 2.291]], "Zr": [[4.731, 9.234, 3.814], [7.86, 8.789, 1.723], [0.533, 4.324, 10.584], [7.146, 3.953, 0.318], [3.365, 4.528, 1.262], [3.304, 3.53, 8.79]]}}, "structure_relaxed_by_dft": {"cubic_cell_side_angstrom": 11.285, "positions_angstrom": {"O": [[7.747, 1.149, 6.104], [0.14, 10.855, 10.124], [9.776, 2.178, 4.655], [2.617, 3.865, 10.739], [5.243, 10.752, 9.62], [8.65, 5.04, 4.243], [0.359, 10.586, 4.092], [6.277, 6.664, 7.825], [5.5, 9.751, 7.222], [4.184, 7.753, 9.879], [10.554, 8.016, 9.566], [4.615, 6.041, 5.729], [2.386, 2.422, 7.491], [10.394, 6.062, 2.623], [3.078, 9.444, 8.129], [1.389, 10.735, 1.165], [9.72, 0.914, 7.933], [0.056, 3.893, 6.453], [3.988, 6.342, 0.81], [4.688, 4.615, 7.928], [0.66, 4.283, 3.789], [10.982, 6.292, 7.576], [10.3, 3.6, 1.844], [7.573, 10.888, 8.235], [3.474, 4.919, 3.454], [0.117, 9.01, 7.374], [10.541, 5.801, 10.951], [9.198, 10.312, 6.039], [5.691, 8.481, 0.812], [0.943, 0.269, 6.725], [0.016, 2.4, 11.118], [3.663, 9.288, 5.483], [7.179, 2.921, 4.341], [6.841, 8.664, 9.329], [7.258, 10.82, 1.186], [8.451, 6.482, 9.394], [6.19, 6.364, 10.557], [4.486, 7.343, 3.415], [10.429, 3.969, 8.942], [4.521, 2.054, 9.376], [9.394, 9.697, 2.557], [8.076, 5.125, 1.594], [8.848, 7.843, 0.303], [6.817, 4.718, 6.225], [3.293, 2.527, 2.286], [2.19, 9.149, 10.627], [6.042, 5.195, 3.731], [1.449, 4.658, 8.693], [1.72, 7.364, 8.782], [8.001, 0.652, 3.475], [8.004, 3.062, 10.187], [5.172, 3.866, 0.621], [2.681, 0.347, 10.183], [6.684, 9.481, 3.634], [0.566, 1.566, 2.409], [4.005, 10.61, 2.611], [4.693, 0.772, 0.429], [1.237, 4.901, 1.294], [8.052, 7.311, 3.06], [7.069, 2.195, 1.553], [2.069, 1.746, 4.935], [3.615, 0.307, 6.685], [9.471, 1.115, 1.295]], "Si": [[0.058, 4.703, 7.788], [4.275, 0.689, 10.156], [8.781, 5.932, 2.79], [6.952, 7.047, 9.237], [2.247, 1.191, 6.47], [7.959, 0.849, 1.817], [4.962, 7.276, 11.239], [3.925, 10.015, 6.885], [8.578, 0.128, 7.081], [1.537, 10.628, 10.832], [2.806, 8.412, 9.343], [8.225, 1.741, 4.678], [9.624, 7.018, 10.431], [7.139, 4.488, 4.665], [0.051, 4.76, 2.385], [6.286, 10.012, 8.615], [4.597, 5.905, 4.092], [5.57, 5.51, 6.945], [0.191, 7.683, 8.272], [10.773, 2.105, 1.34]], "Zn": [[0.194, 1.198, 4.358], [2.39, 3.342, 3.96], [0.072, 9.892, 5.75], [8.457, 9.977, 4.303], [10.353, 4.046, 4.925], [5.253, 10.365, 1.065], [2.526, 0.687, 2.19], [0.046, 11.011, 8.311], [5.099, 2.155, 1.691], [9.339, 2.378, 9.087], [11.161, 10.332, 2.275]], "Zr": [[4.74, 9.245, 3.827], [7.847, 8.79, 1.717], [0.515, 4.276, 10.571], [7.145, 3.957, 0.312], [3.356, 4.508, 1.255], [3.307, 3.526, 8.8]]}}, "run_times": ["melt and quench on the learned potential PET-MAD-S 1.6 (with VASP's single points, to correct its pressure), 6 runs (100 to 102 atoms): 3,096 to 11,561 s each on 4 vCPUs (AMD EPYC, Intel Xeon).", "r²SCAN+rVV10 relaxation in VASP, 6 runs (100 to 102 atoms): 821 to 1,945 s each on 16 vCPUs (AMD EPYC, Intel Xeon).", "r²SCAN response to a field in VASP, 4 runs (100 to 102 atoms): 1,088 to 3,274 s each on 16 vCPUs (AMD EPYC, Intel Xeon).", "r²SCAN response to a field in VASP (again, by damped steps, as the Born charges had missed their sum rule) (102 atoms): 3,905 s on 16 vCPUs (AMD EPYC).", "r²SCAN+rVV10 force constants in VASP, 4 runs (100 to 102 atoms): 1,039 to 1,553 s each on 16 vCPUs (AMD EPYC).", "r²SCAN+rVV10 elastic constants in VASP, 6 runs (100 to 102 atoms): 1,652 to 3,246 s each on 16 vCPUs (AMD EPYC, Intel Xeon).", "HSE06 levels in VASP, 4 runs (100 to 102 atoms): 237 to 284 s each on 16 vCPUs (AMD EPYC, Intel Xeon).", "r²SCAN optical spectrum in VASP, 4 runs (100 to 102 atoms): 451 to 1,271 s each on 16 vCPUs (AMD EPYC, Intel Xeon)."]}